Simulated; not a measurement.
{"formula": "Bi4(P2Se6)3", "space_group": "P-1", "property": "point defect", "of": {"defect": "As on Se's site", "site": ["Se", "2i", 0.3886, 0.8322, 0.9267]}, "method": {"name": "r²SCAN+rVV10 supercell at one k-point, searched from several starting structures in PBEsol, corrected for its size, and set against HSE06's band edges", "program": "VASP 6.6.1, with our DFT code for the band edges and the permittivity, and pydefect 0.10.1 for the correction", "known_error": "Twenty-four acceptors' levels were 0.26 eV from measured ones on average, and mostly too deep; formation energies were 0.5 eV off for Schottky and Frenkel pairs, nearly all in halides, and a like calculation of neutral oxygen vacancies was 0.8 eV off."}, "notes": ["The remaining notes are on the crystal's structure and ground state.", "Without spin–orbit coupling, the gap in r²SCAN+rVV10 of a compound of Pb, Bi or Po can be far wider than the real one, as it is in PbTe and Bi₂Te₃.", "With spin–orbit coupling a gap in r²SCAN+rVV10 is usually too narrow, so it needn't be nearer the real one than the gap without."], "caution": "Some of these results are doubtful; see the notes after them.", "structure": {"cell": {"a": 6.796, "b": 12.261, "c": 17.899, "alpha": 93.81, "beta": 90.43, "gamma": 91.58}, "sites": [["Bi", "2i", 0.0211, 0.1001, 0.1128], ["Bi", "2i", 0.0664, 0.4673, 0.8108], ["Bi", "2i", 0.4317, 0.9721, 0.3103], ["Bi", "2i", 0.4704, 0.6053, 0.6158], ["P", "2i", 0.0525, 0.1647, 0.7716], ["P", "2i", 0.0611, 0.4894, 0.4423], ["P", "2i", 0.0732, 0.8248, 0.113], ["P", "2i", 0.4278, 0.4131, 0.1512], ["P", "2i", 0.4308, 0.0792, 0.4872], ["P", "2i", 0.4523, 0.7468, 0.8197], ["Se", "2i", 0.1168, 0.9888, 0.7494], ["Se", "2i", 0.1203, 0.3179, 0.4193], ["Se", "2i", 0.1432, 0.6553, 0.0835], ["Se", "2i", 0.155, 0.3782, 0.0861], ["Se", "2i", 0.1593, 0.4362, 0.6271], ["Se", "2i", 0.1725, 0.7771, 0.3009], ["Se", "2i", 0.1651, 0.0294, 0.4216], ["Se", "2i", 0.1677, 0.1043, 0.9519], ["Se", "2i", 0.1986, 0.7008, 0.7463], ["Se", "2i", 0.3009, 0.1887, 0.244], ["Se", "2i", 0.3144, 0.2706, 0.779], ["Se", "2i", 0.3273, 0.9396, 0.114], ["Se", "2i", 0.3344, 0.5949, 0.446], ["Se", "2i", 0.3514, 0.8501, 0.5869], ["Se", "2i", 0.3552, 0.5102, 0.9203], ["Se", "2i", 0.3643, 0.1668, 0.5938], ["Se", "2i", 0.3753, 0.5095, 0.258], ["Se", "2i", 0.3886, 0.8322, 0.9267]], "relaxed_in": "r²SCAN+rVV10", "starting_structure": "a measured one from the Crystallography Open Database"}, "values": {"host_band_gap_eV": 2.04, "stable_charges": [1, 0, -1], "transition_levels": [{"charges": "+1/0", "above_valence_band_eV": 0.58, "below_conduction_band_eV": 1.46}, {"charges": "0/-1", "above_valence_band_eV": 0.66, "below_conduction_band_eV": 1.38}], "formation_energy_with_fermi_level_at_valence_band_top_eV": {"+1": 0.75, "0": 1.33, "-1": 2.0}, "formation_energy_with_fermi_level_in_mid_gap_eV": 0.97, "growth_for_these_energies": {"favours_the_defect": "most", "chemical_potentials_from_elements_at_0_K_eV": {"As": -0.03, "Se": -0.21}, "in_equilibrium_with": ["elemental P", "solid Bi₂Se₃ from the Materials Project", "solid As₂Se₃ from the Materials Project"]}, "unpaired_electrons": {"+1": 0, "0": 1, "-1": 0}, "capture_of_a_carrier": {"charge_before": 0, "captures": "electron", "zero_phonon_line_eV": 1.38, "relaxation_energy_eV": 0.41, "mean_phonon_energy_meV": 20, "huang_rhys_factor": null, "classical_barrier_to_nonradiative_capture_eV": 0.59, "emission_peak_if_radiative_eV": 0.98, "emission_width_at_300_K_eV": 0.35}}, "ground_state": {"method": "r²SCAN+rVV10", "program": "our DFT code", "energy_above_hull_meV_per_atom": 0, "magnetic_order": "none"}, "notes_on_the_results": {"notes": ["Charges from +1 to −1 were calculated, in a supercell of 112 atoms whose images lie 13.6 Å apart. There, at one mean-value k-point, away from Γ, VASP relaxed twelve defect structures with PBEsol, and then, with r²SCAN+rVV10, the best at each charge that the defect held. A relaxation stops, often at its first step in the second functional, once it is predicted to gain under 4 meV more in the first or 8 meV in the second, and that gain is counted. One that runs out of steps may have up to 50 meV left. The size correction (after Kumagai and Oba) uses a static permittivity of 22 to 40 by axis. Of three sites it is on the one that is lowest at a charge of −1, by 0.08 and 0.31 eV in PBEsol. Its other charges were started only there, and on another site its levels may differ. Of the 18 sites that Se has, only three were calculated.", "Aligned by the mean electrostatic potential, HSE06's valence-band top lies 0.26 eV below r²SCAN+rVV10's, and its conduction-band bottom 0.15 eV above r²SCAN+rVV10's, whose gap is 1.63 eV with the supercell's settings. These values leave out spin–orbit coupling, which narrows the ground state's gap by 0.39 eV. Unless it is said below, a deep level stays put while those edges move, so its depth changes by that edge's shift.", "At a charge of −1, it has 1 P at 2.33 Å and 1 Se at 2.41 Å, where Se had 1 P at 2.17 Å, and one Se atom has moved 1.0 Å towards the defect's site. At a charge of 0, with one unpaired electron and 55% of the atoms' spin on one As and one Se, it has 1 Se at 2.31 Å and 1 P at 2.36 Å, where Se had 1 P at 2.17 Å, and one Se atom has moved 1.2 Å towards the defect's site. At a charge of +1, it has 1 P at 2.37 Å and 1 Se at 2.44 Å, where Se had 1 P at 2.17 Å, and lies 1.2 Å off the site.", "At a charge of 0 the defect can capture an electron from the conduction-band bottom, which frees 1.38 eV. The atoms then move, by 9.0 amu^½ Å in mass-weighted distance, and give 0.41 eV to phonons, so the emission peaks at 0.98 eV. Of that relaxation, 0.10 eV is the correction for the cell's size, mostly for the ions' polarisation beyond it. The motion and its forces are only those within the cell. By the forces that set off that motion, the phonons' mean energy is 20 meV, and so the Huang–Rhys factor is 20. That makes the band 0.21 eV wide at half its height in the cold, and 0.35 eV at 300 K. The two states' parabolas cross 0.59 eV up, which is the classical barrier to capture without light. Any error in HSE06's gap passes into these energies. Stiff modes rule the phonons' mean energy, and far softer ones the atoms' motion, so that Huang–Rhys factor can't be trusted. In our tests in GaN, this method's emission peaks were 0.15 to 0.9 eV too low.", "With the Fermi level less than 0.05 eV below the conduction-band bottom its energy is below zero, so it would form until it had pushed the Fermi level back.", "The charge 0 is stable by only 0.04 eV, which is within this method's error, so it may not be stable at all. Only the nearest neighbours are listed, so longer bonds may be left out.", "Another form of this crystal is 1 meV per atom lower, so this one may be unstable to a distortion that this supercell can't hold.", "The remaining notes are on the crystal's structure and ground state.", "The ground state's band edges weren't searched for again with spin–orbit coupling, so its gap with that may be too wide."]}, "run_times": {"this_property": ["Our DFT code, r²SCAN single point, 2 runs (56 atoms): 22 s (6 k-points) and 65 s (30 k-points) on 16 vCPUs (AMD EPYC).", "Our DFT code, r²SCAN single point with band energies, 4 runs (56 atoms): from 45 s (18 k-points, bands at 4 k-points) to 2.5 min (6 k-points, bands at 70 k-points) on 16 vCPUs (AMD EPYC), summing to 6.3 min.", "Our DFT code, HSE06 single point with band energies (56 atoms, 4 k-points, bands at 3 k-points): 31 min on 32 vCPUs (AMD EPYC).", "Our DFT code, r²SCAN DFPT Γ-point phonons, permittivity and Born charges with their ground state (56 atoms, 12 k-points, further k-points of its own for the field's response): 33 min on 16 vCPUs (AMD EPYC).", "pydefect, finite-size charge corrections, 40 runs: 2 to 7 s each on 4 vCPUs, summing to 2.6 min.", "Its runs, timed or not, include those on the perfect crystal, and any on an element, but not those behind its hull of competing phases."]}}